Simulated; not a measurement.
{"formula": "CaIrTeO6", "space_group": "P-31c", "property": "infrared spectrum", "method": {"name": "r²SCAN, from the harmonic vibrations at Γ and the Born charges, with those charges from Berry phases, and with the electronic permittivity in HSE06", "program": "dft", "known_error": "In our tests of r²SCAN on 200 measured infrared and Raman lines of 41 crystals, half of the frequencies were within 1.6% and nine in ten within 7%, soft ones worst, but no intensity was compared with a measurement; none of those tests was on a magnet."}, "notes": ["In our tests HSE06's electronic permittivity was 5% below the measured one in MnO, and 7 to 25% below PBEsol+U's in four oxides.", "By symmetry, the optical modes are 3A1g + 8Eg, seen in Raman spectra alone; 5A2u + 9Eu, seen in infrared spectra alone; and 4A1u + 5A2g, seen in neither.", "Only a few kinds of bond are examined in naming a mode's motion, so it may also stretch others.", "The magnetic order has less symmetry than the atoms, and the modes are averaged over its domains, so any splitting that it causes is left out.", "The lines are at their harmonic, transverse frequencies. Stability away from Γ wasn't calculated. Intensities are areas, averaged over directions and for a mole of the formula as it's written. A relative one has the largest as 100, and is null where symmetry forbids the line. Brackets give the direction of the field that is absorbed. Only the main shares of the kinetic energy are given.", "The values leave out spin–orbit coupling.", "The remaining notes are on the crystal's structure and ground state.", "The magnetic orders were compared without spin–orbit coupling, which is strong on Ir, and can change which is lowest.", "r²SCAN can choose the wrong magnetic order, or give one to a crystal that really has none."], "caution": "The crystal's structure or ground state is in some doubt; see the notes after the results.", "structure": {"cell": {"a": 5.228, "c": 9.957}, "sites": [["Ca", "2b", 0, 0, 0], ["Ir", "2c", "1/3", "2/3", 0.25], ["Te", "2d", "2/3", "1/3", 0.25], ["O", "12i", 0.0069, 0.3674, 0.6434]], "relaxed_in": "r²SCAN", "starting_structure": "a calculated one from the Alexandria database"}, "values": {"infrared_active_lines": 14, "strongest_line_cm-1": 486, "its_intensity_km_per_mol": 3379, "total_intensity_km_per_mol": 5666, "highest_polar_longitudinal_frequency_cm-1": 696, "lines": [{"frequency_cm-1": 64, "symmetry": "Eg", "relative_intensity": null, "raman_active": true, "kinetic_energy": "Ir 48%, Te 30%, O 21%"}, {"frequency_cm-1": 90, "symmetry": "A2g", "relative_intensity": null, "raman_active": false, "kinetic_energy": "Ir 56%, Te 23%, O 21%"}, {"frequency_cm-1": 162, "symmetry": "A2u (∥ c)", "relative_intensity": 2, "raman_active": false, "kinetic_energy": "Ir 41%, Te 38%"}, {"frequency_cm-1": 167, "symmetry": "A2g", "relative_intensity": null, "raman_active": false, "kinetic_energy": "Te 60%, Ir 33%"}, {"frequency_cm-1": 177, "symmetry": "Eu (⊥ c)", "relative_intensity": 0, "raman_active": false, "kinetic_energy": "Ca 92%"}, {"frequency_cm-1": 195, "symmetry": "Eu (⊥ c)", "relative_intensity": 9, "raman_active": false, "kinetic_energy": "Ca 90%"}, {"frequency_cm-1": 199, "symmetry": "A2u (∥ c)", "relative_intensity": 4, "raman_active": false, "kinetic_energy": "Ca 45%, O 41%"}, {"frequency_cm-1": 220, "symmetry": "Eu (⊥ c)", "relative_intensity": 2, "raman_active": false, "kinetic_energy": "O 92%"}, {"frequency_cm-1": 242, "symmetry": "Eg", "relative_intensity": null, "raman_active": true, "kinetic_energy": "O 90%"}, {"frequency_cm-1": 267, "symmetry": "A1u", "relative_intensity": null, "raman_active": false, "kinetic_energy": "Ca 96%"}, {"frequency_cm-1": 273, "symmetry": "A2g", "relative_intensity": null, "raman_active": false, "kinetic_energy": "O 94%"}, {"frequency_cm-1": 276, "symmetry": "A2u (∥ c)", "relative_intensity": 2, "raman_active": false, "kinetic_energy": "O 56%, Ca 32%"}, {"frequency_cm-1": 298, "symmetry": "Eu (⊥ c)", "relative_intensity": 3, "raman_active": false, "kinetic_energy": "Te 56%, Ir 31%"}, {"frequency_cm-1": 299, "symmetry": "Eg", "relative_intensity": null, "raman_active": true, "kinetic_energy": "Te 53%, Ir 31%, O 16%"}, {"frequency_cm-1": 302, "symmetry": "Eu (⊥ c)", "relative_intensity": 14, "raman_active": false, "kinetic_energy": "O 89%"}, {"frequency_cm-1": 304, "symmetry": "A1u", "relative_intensity": null, "raman_active": false, "kinetic_energy": "O 98%"}, {"frequency_cm-1": 318, "symmetry": "Eg", "relative_intensity": null, "raman_active": true, "kinetic_energy": "O 90%"}, {"frequency_cm-1": 322, "symmetry": "A1g", "relative_intensity": null, "raman_active": true, "kinetic_energy": "O 100%"}, {"frequency_cm-1": 486, "symmetry": "Eu (⊥ c)", "relative_intensity": 100, "raman_active": false, "kinetic_energy": "O 89%", "motion": "stretches Ir–O"}, {"frequency_cm-1": 492, "symmetry": "Eg", "relative_intensity": null, "raman_active": true, "kinetic_energy": "O 90%", "motion": "stretches Ir–O"}, {"frequency_cm-1": 521, "symmetry": "A2g", "relative_intensity": null, "raman_active": false, "kinetic_energy": "O 95%", "motion": "stretches Te–O and Ir–O"}, {"frequency_cm-1": 528, "symmetry": "A2u (∥ c)", "relative_intensity": 0, "raman_active": false, "kinetic_energy": "O 95%", "motion": "stretches Te–O and Ir–O"}, {"frequency_cm-1": 558, "symmetry": "Eu (⊥ c)", "relative_intensity": 0, "raman_active": false, "kinetic_energy": "O 98%", "motion": "stretches Te–O"}, {"frequency_cm-1": 562, "symmetry": "A1g", "relative_intensity": null, "raman_active": true, "kinetic_energy": "O 100%", "motion": "stretches Te–O and Ir–O"}, {"frequency_cm-1": 562, "symmetry": "Eg", "relative_intensity": null, "raman_active": true, "kinetic_energy": "O 98%", "motion": "stretches Te–O and Ir–O"}, {"frequency_cm-1": 565, "symmetry": "A1u", "relative_intensity": null, "raman_active": false, "kinetic_energy": "O 100%", "motion": "stretches Te–O and Ir–O"}, {"frequency_cm-1": 578, "symmetry": "Eu (⊥ c)", "relative_intensity": 6, "raman_active": false, "kinetic_energy": "O 99%", "motion": "stretches Ir–O"}, {"frequency_cm-1": 580, "symmetry": "Eg", "relative_intensity": null, "raman_active": true, "kinetic_energy": "O 99%"}, {"frequency_cm-1": 607, "symmetry": "A2u (∥ c)", "relative_intensity": 22, "raman_active": false, "kinetic_energy": "O 81%", "motion": "stretches Ir–O and Te–O"}, {"frequency_cm-1": 658, "symmetry": "Eu (⊥ c)", "relative_intensity": 3, "raman_active": false, "kinetic_energy": "O 95%", "motion": "stretches Te–O"}, {"frequency_cm-1": 662, "symmetry": "Eg", "relative_intensity": null, "raman_active": true, "kinetic_energy": "O 96%", "motion": "stretches Te–O"}, {"frequency_cm-1": 675, "symmetry": "A1u", "relative_intensity": null, "raman_active": false, "kinetic_energy": "O 98%"}, {"frequency_cm-1": 677, "symmetry": "A1g", "relative_intensity": null, "raman_active": true, "kinetic_energy": "O 100%"}, {"frequency_cm-1": 688, "symmetry": "A2g", "relative_intensity": null, "raman_active": false, "kinetic_energy": "O 84%", "motion": "stretches Ir–O and Te–O"}]}, "ground_state": {"method": "r²SCAN", "program": "dft", "energy_above_hull_meV_per_atom": 33, "magnetic_order": "antiferromagnetic", "kind_of_order_is_decided_in_this_method": false}, "notes_on_the_results": {"notes": ["The Born charges, as means over directions and each element's atoms, are 2.79 for Ca, 3.32 for Ir, 4.72 for Te and −1.80 for O. A line's dipole needn't follow from the mean Born charges, since their principal values run from 1.86 to 4.05 for Ir, from 2.56 to 5.79 for Te and from −2.80 to −0.85 for O.", "The remaining notes are on the crystal's structure and ground state.", "The magnetic order is undecided, since the lowest states are too close to rank with confidence.", "The gap depends on the order: in r²SCAN and on the same k-points, another state, with a net moment of 1.0 μB per formula unit, has a gap that is 0.12 eV narrower.", "A distortion to a lower symmetry strains the crystal by up to 1.3% and shifts atoms by up to 0.05 Å, which is averaged out in the structure that is given.", "Without a U, the gap in r²SCAN of a compound with moments on an open d shell can be several times too narrow."]}, "run_times": {"this_property": ["r²SCAN finite-difference Γ-point phonons with their ground state (18 atoms, 180 k-points, spin-polarised): 22 min on 16 vCPUs (AMD EPYC).", "r²SCAN single point with Berry-phase polarisation, 30 runs (18 atoms, 196 k-points, spin-polarised): 22 to 47 s each on 16 vCPUs (AMD EPYC), summing to 18 min.", "HSE06 single point (18 atoms, 32 k-points, spin-polarised): 52 s on 16 vCPUs (AMD EPYC).", "HSE06 DFPT permittivity and Born charges with their ground state (18 atoms, 32 k-points, further k-points of its own for the field's response, spin-polarised): 7.3 min on 32 vCPUs (AMD EPYC).", "Together these used 15 vCPU-hours."]}}